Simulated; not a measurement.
{"series": "Ru(PhEt)(chd)* + O* → Ru(chd)* + cyclo[C(CH2CH3)CH(O)CHCHCHCH]* (PhEt is ethylbenzene, C8H10) (chd is 1,3-cyclohexadiene, C6H8), on the clean faces of conductors", "what_changes": "the face", "about": "These values are gathered from the members' own records, and the series may have further members that aren't given here. A pair of members is compared in the methods that have both. The methods disagree on it if two put it in opposite orders, each by more than any stated margin, and it's otherwise too close to tell if one is within that margin. Signs are counted likewise. A percentage is null where the mean size is within the margin. Agreement between methods doesn't show that they're right.", "quantities": [{"quantity": "the reaction's energy, in eV", "methods_and_checks": ["Plane-wave PAW DFT. rev-vdW-DF2 made the structures and vibrations, from starts that learned potentials proposed, and r²SCAN+rVV10, optB88-vdW and RPBE are single points on those structures. optB88-vdW is close kin to rev-vdW-DF2, so their agreement shows little, and RPBE has no dispersion, so it binds large fragments too weakly. A star marks what is adsorbed. Each fragment is alone in its cell on a clean face, where a film that grows is crowded and rough. Energies are electronic, with no zero-point energy unless they say so. Against 9 binding energies of H, O and small molecules on Ru, Rh and Ir, derived from measurements, the mean absolute error was 0.33 eV (29% of the mean size) in rev-vdW-DF2, 0.49 (43%) in r²SCAN+rVV10, 0.33 (29%) in optB88-vdW and 0.29 (25%) in RPBE. In rev-vdW-DF2, all of them were too strong. RPBE's error is mostly that of NH₃ and two alkanes, which it binds too weakly or not at all. In rev-vdW-DF2, 7 differences between them of over 0.2 eV (0.61 on average) were 25% off, and 100% had the right sign. So rev-vdW-DF2 missed our pass mark (0.2 eV and 25%, with differences under 50% off and 85% right in sign). Trends between faces are barely tested. No measured case had a halogen, a precursor or a large ligand, or was on Mo or a compound. In all 26 whole reactions that were checked against tabulated enthalpies (of metal halides, carbonyls and RuO₄), all four methods put the way from the gaseous precursor to the film too far uphill, by a mean 1.6 to 1.9 eV a molecule (47% to 57% of the mean size). Their spread doesn't show this error, and how it's shared among the steps is unknown."], "members": [{"member": "Ru(10-11)", "note": "Ru(PhEt)(chd)* is taken as it lands from the gas, with no full bond from its Ru to the slab. A form with one may be much lower, and may be the one in which it lands on another face. Ru(chd)* has a ring that lies on the slab, and holds its Ru by only one carbon, so it's well on the way to splitting.", "rev-vdW-DF2": -1.91, "r²SCAN+rVV10": -2.16, "optB88-vdW": -1.85, "RPBE": -0.81}, {"member": "Ru(10-15)", "note": "Ru(PhEt)(chd)* is 0.23 eV higher in rev-vdW-DF2 in the lowest pose found with no bond past the usual limit. Ru(PhEt)(chd)* has a ring that lies on the slab, and holds its Ru by only one carbon, so it's well on the way to splitting.", "rev-vdW-DF2": 0.84, "r²SCAN+rVV10": 0.79, "optB88-vdW": 0.85, "RPBE": 1.03}], "agreement": {"margin": 0.05, "all methods but RPBE": {"on_each_member's_sign": {"agree": 2, "disagree": 0}, "on_each_pair's_order": {"agree": 1, "disagree": 0}}, "all methods": {"on_each_member's_sign": {"agree": 2, "disagree": 0}, "on_each_pair's_order": {"agree": 1, "disagree": 0}}, "r²SCAN+rVV10 against rev-vdW-DF2": {"on_each_member's_sign": {"agree": 2, "disagree": 0}, "on_each_pair's_order": {"agree": 1, "disagree": 0}, "mean_difference": -0.15, "mean_absolute_difference_as_percent_of_the_mean_size": 10.9, "mean_absolute_difference_in_changes_between_members_as_percent_of_their_mean_size": 7.3}, "optB88-vdW against rev-vdW-DF2": {"on_each_member's_sign": {"agree": 2, "disagree": 0}, "on_each_pair's_order": {"agree": 1, "disagree": 0}, "mean_difference": 0.035, "mean_absolute_difference_as_percent_of_the_mean_size": 2.5, "mean_absolute_difference_in_changes_between_members_as_percent_of_their_mean_size": 1.8}, "RPBE against rev-vdW-DF2": {"on_each_member's_sign": {"agree": 2, "disagree": 0}, "on_each_pair's_order": {"agree": 1, "disagree": 0}, "mean_difference": 0.645, "mean_absolute_difference_as_percent_of_the_mean_size": 46.9, "mean_absolute_difference_in_changes_between_members_as_percent_of_their_mean_size": 33.1}}}, {"quantity": "the barrier, as the rise from the reactants to the highest of them, the top and the products, in eV", "methods_and_checks": ["Plane-wave PAW DFT. rev-vdW-DF2 made the structures and vibrations, from starts that learned potentials proposed, and r²SCAN+rVV10, optB88-vdW and RPBE are single points on those structures. optB88-vdW is close kin to rev-vdW-DF2, so their agreement shows little, and RPBE has no dispersion, so it binds large fragments too weakly. A star marks what is adsorbed. Each fragment is alone in its cell on a clean face, where a film that grows is crowded and rough. Energies are electronic, with no zero-point energy unless they say so. Against 15 barriers of small molecules on Ru, Rh, Ir and NiAl, derived from measurements (three are those of functionals that match molecular beams, one of them RPBE), the mean absolute error was 0.41 eV (46% of the mean size) in rev-vdW-DF2, 0.50 (55%) in r²SCAN+rVV10, 0.35 (39%) in optB88-vdW and 0.16 (18%) in RPBE. On average rev-vdW-DF2 put the 7 from the gas 0.56 eV (77%) too low, the 5 splittings on the surface 0.29 eV (31%) too low and the 3 recombinations 0.28 eV (22%) too high. In rev-vdW-DF2, 29 differences between them of over 0.2 eV (0.87 on average) were 58% off, and 86% had the right sign. So rev-vdW-DF2 missed our pass mark (0.2 eV and 25%, with differences under 50% off and 85% right in sign). RPBE met it. Trends between faces are barely tested. No measured case had a halogen, a precursor or a large ligand, or was on Mo or a silicide. In all 26 whole reactions that were checked against tabulated enthalpies (of metal halides, carbonyls and RuO₄), all four methods put the way from the gaseous precursor to the film too far uphill, by a mean 1.6 to 1.9 eV a molecule (47% to 57% of the mean size). Their spread doesn't show this error, and how it's shared among the steps is unknown."], "members": [{"member": "Ru(10-11)", "note": "On the lowest proposed path DFT couldn't converge this step's saddle, so the barrier is only an estimate, which may be too high or too low. Ru(PhEt)(chd)* is taken as it lands from the gas, with no full bond from its Ru to the slab. A form with one may be much lower, and may be the one in which it lands on another face. Ru(chd)* has a ring that lies on the slab, and holds its Ru by only one carbon, so it's well on the way to splitting. ", "r²SCAN+rVV10": 1.55, "optB88-vdW": 1.44, "RPBE": 1.49}, {"member": "Ru(10-15)", "note": "Ru(PhEt)(chd)* is 0.23 eV higher in rev-vdW-DF2 in the lowest pose found with no bond past the usual limit. Ru(PhEt)(chd)* has a ring that lies on the slab, and holds its Ru by only one carbon, so it's well on the way to splitting. ", "r²SCAN+rVV10": 2.9, "optB88-vdW": 2.51, "RPBE": 2.67}]}]}